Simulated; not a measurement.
{"formula": "CaLa3Ni14", "space_group": "R3m", "property": "electric field gradients and quadrupole couplings", "method": {"name": "r²SCAN", "program": "our DFT code", "known_error": "In our tests on 74 crystals, none a known magnet or with a U, 83 quadrupole couplings lay typically 10% from the measured ones, but small ones can be far off, and in four salts with nearly degenerate d orbitals Fe's Mössbauer splittings were mostly 1.6 to 3 times too large."}, "notes": ["The gradients are for atoms at rest. Vzz is the tensor's principal value of largest size. A coupling is the size of eQVzz/h, for the isotope's tabulated quadrupole moment Q (Stone, IAEA, INDC(NDS)-0833, 2021). A site's number counts its element's sites in the structure's order.", "The gradients are those of the magnetic state, whose order, uneven filling of the orbitals or slight distortion can give a site a gradient or an asymmetry that the structure's symmetry forbids. Where it makes a site's atoms differ, the largest is given. An NQR line leaves out the hyperfine field of that order, which would split it."], "caution": "Some of these results are doubtful; see the notes after them.", "values": {"sites": {"Ca": {"Vzz_1e21_V_per_m2": 0.1, "asymmetry": 0.0, "isotope": "43Ca", "quadrupole_coupling_size_MHz": 0.099, "highest_NQR_line_MHz": 0.021}, "La1": {"Vzz_1e21_V_per_m2": 9.2, "asymmetry": 0.0, "Vzz_axis": "along c", "isotope": "139La", "quadrupole_coupling_size_MHz": 45.8, "highest_NQR_line_MHz": 9.82}, "La2": {"Vzz_1e21_V_per_m2": 10.7, "asymmetry": 0.0, "Vzz_axis": "along c", "isotope": "139La", "quadrupole_coupling_size_MHz": 53.5, "highest_NQR_line_MHz": 11.5}, "La3": {"Vzz_1e21_V_per_m2": 0.25, "asymmetry": 0.0, "Vzz_axis": "along c", "isotope": "139La", "quadrupole_coupling_size_MHz": 1.22, "highest_NQR_line_MHz": 0.262}, "Ni1": {"Vzz_1e21_V_per_m2": -1.49, "asymmetry": 0.0, "isotope": "61Ni", "quadrupole_coupling_size_MHz": 5.83, "highest_NQR_line_MHz": 2.91}, "Ni2": {"Vzz_1e21_V_per_m2": -0.87, "asymmetry": 0.0, "isotope": "61Ni", "quadrupole_coupling_size_MHz": 3.42, "highest_NQR_line_MHz": 1.71}, "Ni3": {"Vzz_1e21_V_per_m2": -3.61, "asymmetry": 0.0, "isotope": "61Ni", "quadrupole_coupling_size_MHz": 14.1, "highest_NQR_line_MHz": 7.07}, "Ni4": {"Vzz_1e21_V_per_m2": -1.06, "asymmetry": 0.0, "isotope": "61Ni", "quadrupole_coupling_size_MHz": 4.14, "highest_NQR_line_MHz": 2.07}, "Ni5": {"Vzz_1e21_V_per_m2": -1.23, "asymmetry": 0.0, "isotope": "61Ni", "quadrupole_coupling_size_MHz": 4.83, "highest_NQR_line_MHz": 2.42}, "Ni6": {"Vzz_1e21_V_per_m2": -3.83, "asymmetry": 0.98, "isotope": "61Ni", "quadrupole_coupling_size_MHz": 15.0, "highest_NQR_line_MHz": 8.61}, "Ni7": {"Vzz_1e21_V_per_m2": -2.59, "asymmetry": 0.97, "isotope": "61Ni", "quadrupole_coupling_size_MHz": 10.1, "highest_NQR_line_MHz": 5.81}, "Ni8": {"Vzz_1e21_V_per_m2": -2.21, "asymmetry": 0.72, "isotope": "61Ni", "quadrupole_coupling_size_MHz": 8.67, "highest_NQR_line_MHz": 4.7}}}, "structure": {"cell": {"a": 4.987, "c": 36.322}, "sites": [["Ca", "3a", 0, 0, -0.0002], ["La", "3a", 0, 0, 0.0946], ["La", "3a", 0, 0, 0.1984], ["La", "3a", 0, 0, 0.2955], ["Ni", "3a", 0, 0, 0.4257], ["Ni", "3a", 0, 0, 0.5351], ["Ni", "3a", 0, 0, 0.6481], ["Ni", "3a", 0, 0, 0.7599], ["Ni", "3a", 0, 0, 0.8689], ["Ni", "9b", 0.1663, 0.8337, 0.5896], ["Ni", "9b", 0.1666, 0.8334, 0.4806], ["Ni", "9b", 0.1675, 0.8325, 0.372]], "relaxed_in": "r²SCAN", "starting_structure": "a guess, made by putting other elements into another crystal's structure, and relaxing or resizing it with learned potentials"}, "ground_state": {"method": "r²SCAN", "program": "our DFT code", "energy_above_hull_meV_per_atom": 1, "magnetic_order": "ferromagnetic", "kind_of_order_is_decided_in_this_method": false}, "notes_on_the_results": {"notes": ["The gradient at Ni1, Ni2, Ni3, Ni4, Ni5, Ni6, Ni7 and Ni8 is less sure than the known error says. In our repeats of gradients over 0.3 × 10²¹ V/m² that passed our other checks, our DFT code's and VASP's sizes differed by over a quarter at 17 of 48 sites of Ni and 12 of 44 of Ir, against 4% of all others.", "At Ca, Ni1, Ni2, Ni3, Ni4, Ni5, Ni6, Ni7 and Ni8, a coarser mesh of k-points may change the gradient by up to a quarter, or by 0.04 × 10²¹ V/m² where it is small.", "Where the asymmetry is near 1, Vzz's sign and axis say little.", "The remaining notes are on the crystal's structure and ground state.", "The magnetic order is undecided, since the lowest states are too close to rank with confidence. DFT often gives a metal weak moments that the real one lacks, so this one's may not be real."]}, "run_times": {"this_property": ["Our DFT code, r²SCAN single point with electric field gradients, 2 runs (18 atoms, spin-polarised): 3.9 min (432 k-points) and 5.0 min (784 k-points) on 16 vCPUs (Intel Xeon)."]}}